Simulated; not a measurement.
{"material": "perovskite BaZrO₃ with 1 Zn for Zr and 1 O vacancy in 8 formula units, in the lowest arrangement found, stress-free", "wanted": "its permittivity, soft modes and gap, as a capacitor's dielectric", "series": ["perovskite BaMO₃ with 1 Zn for M and 1 O vacancy in 8 formula units, in the lowest arrangement found, stress-free: M changes", "perovskite BaZrO₃ with 1 M for Zr and 1 O vacancy in 8 formula units, in the lowest arrangement found, stress-free: M changes", "perovskite BaZrO₃ with 1 Zn for Zr in 8 formula units, made neutral, in the lowest arrangement found, stress-free: what makes it neutral changes", "perovskite AZrO₃ with 1 Zn for Zr and 1 O vacancy in 8 formula units, in the lowest arrangement found, stress-free: A changes"], "method": "Plane-wave PAW DFT in VASP 6.6.1 (a patched build, r10), at 0 K and without spin, in a neutral periodic cell, Ba₈Zr₇ZnO₂₃. It has a cutoff of 600 eV, mostly the GW potentials, a correction for Pulay stress, and 8 k-points, moved a quarter of a step off Γ. The learned potential PET-MAD relaxed all 3 distinct arrangements of the added and missing atoms. It then searched for distortions from 40 shaken starts, and PBEsol relaxed its lowest 3 minima and went on from the lowest. Each functional relaxed the atoms and the lattice itself, and went on downhill wherever a vibration at Γ was unstable, alone or with a strain, whose stiffness was taken from the learned potential. So only distortions with this cell's period were tried. Force constants are by central differences: along all 114 directions in PBEsol, and along the soft and polar ones (26 in r²SCAN+rVV10 and 22 in the LDA) in the others, with PBEsol's between the rest. Optical permittivities and Born charges are by perturbation theory, which VASP doesn't have for meta-GGAs. So each permittivity that is labelled r²SCAN+rVV10 has that functional's structure and forces, but PBEsol's optical part and Born charges on that structure. For fields of 1 MV/cm, the atoms are relaxed at fixed strain under the field's forces on their zero-field Born charges, with the symmetry that the field leaves. Gaps are on a finer mesh through Γ. A hybrid's is for the r²SCAN+rVV10 structure, as PBEsol's gap there plus the hybrid's change from it on a coarse mesh. The dielectric-dependent hybrid is PBE0 with its share of exact exchange set to 1 over PBEsol's mean optical permittivity there. In r²SCAN+rVV10 the force on an atom of Zn has a numerical ripple as it crosses the real-space grid. That was measured by sliding the whole crystal rigidly, at one k-point, and taken off the force constants, though some of it remains in the structure and in the values in a field. ", "definitions": "Permittivities are relative and at fixed strain, for one domain with classical ions at 0 K, and have no part from moving walls, hopping defects or carriers. a, b and c are the conventional axes of the ideal perovskite structure, as this cell deforms them. Where it shears them, values along a, b and c are along the three perpendicular directions that lie nearest to them. A mean is a third of the trace. A numerical range is for every force constant being 0.1 eV/Å² stiffer or softer, and a permittivity is given as over a value where a direction that carries a dipole is too flat to resolve. The permittivity between two fields is the change in electric displacement over the change in field, each applied to the relaxed cell. An axis's soft mode is the lowest transverse vibration that gives at least a tenth of the ions' permittivity along it, or else the one that gives most. Where several give about a tenth, a slight change in the forces can change which that is. A negative frequency is an imaginary one. A polar distortion is one that allows a polarisation which the ions on their ideal sites wouldn't, and may be only a dopant's off-centring. Shifts are from the nearest ideal sites, less the anions' mean shift. Their polarisation has no part from the electrons, and includes that of the atoms that move around a dopant or vacancy, which isn't ferroelectricity. Space groups hold within 0.012 Å, and coordinations are Hoppe's effective ones. A cell's framework is the bonds of the cations on Zr's sites, up to 1.3 times each one's mean length. The cell counts as its phase while it keeps most of the ideal framework's bonds, gains few others, and keeps roughly its shape, so it may be tilted, distorted, or rebuilt around a dopant.", "known_errors": ["Against measurements, where the first method is judged by marks that were set beforehand. In these checks alone, a cell with any polar distortion counts as having a 1/ε of 0, since none of the measured crystals is ferroelectric.", "1/ε of zirconates, hafnates, scandates and like perovskites at room temperature, in r²SCAN+rVV10, PBEsol and the LDA: 22 values are off by a mean 10%, 13% and 11%, or with signs −2.5%, −8% and −2.3% (mark 20%). That passes.", "1/ε between undoped oxides or their axes, in r²SCAN+rVV10, PBEsol and the LDA: 20 changes are off by 23%, 24% and 26% of their mean size (mark 50%); the sign is right in 20, 20 and 20 of 20 (mark 80%). That passes. Scored again afterwards, with each polar cell's own permittivity: 20 changes are off by 24%, 26% and 26% of their mean size; the sign is right in 20, 19 and 20 of 20.", "1/ε with doping or alloying, in rutile, perovskites and MgO, where Al in rutile has only a sign, in r²SCAN+rVV10, PBEsol and the LDA: 7 changes are off by 132%, 122% and 136% of their mean size (mark 50%); the sign is right in 8, 5 and 7 of 10 (mark 80%). That misses. Scored again afterwards, with each polar cell's own permittivity: 7 changes are off by 62%, 72% and 63% of their mean size; the sign is right in 8, 6 and 7 of 10.", "The permittivity in a field has no check against measurements for such oxides.", "Undoped oxides' soft modes at room temperature, in r²SCAN+rVV10, PBEsol and the LDA: 11 values are off by a mean 17%, 27% and 15%, or with signs −14%, −27% and −9% (mark 15%). That misses.", "Undoped oxides' lattice constants at room temperature, in r²SCAN+rVV10, PBEsol and the LDA: 12 values are off by a mean 0.2%, 0.3% and 1.2%, or with signs −0.2%, −0.3% and −1.2% (mark 0.5%). That passes.", "Undoped oxides' optical permittivity, which for the first method is PBEsol's on its structure, in r²SCAN+rVV10, PBEsol and the LDA: 7 values are off by a mean 15%, 16% and 15%, or with signs 15%, 16% and 15% (mark 10%). That misses.", "Undoped oxides' gaps, mostly optical ones, in HSE06, the dielectric-dependent hybrid, r²SCAN+rVV10, PBEsol and the LDA: 18 values are off by a mean 8%, 6%, 29%, 42% and 40%, or with signs −2.6%, 3.0%, −29%, −42% and −40% (mark 10%); 11 changes are off by 38%, 20%, 38%, 48% and 43% of their mean size (mark 50%); the sign is right in 10, 11, 10, 9 and 10 of 11 (mark 80%). That passes.", "A ferroelectric cell's permittivity is that of one frozen domain. So a dopant or strain that makes it more polar can lower it here, and yet raise it at room temperature, by bringing the Curie point nearer. No such permittivity has a check against measurements.", "A finer k-mesh moved a soft mode's force constant by up to 0.1 eV/Å² in rutile, anatase and SrTiO₃, which is about 3% of a permittivity of 100, and 30% of one of 1,000. Equivalent axes can differ by as much. Four cases were repeated whole on finer meshes, which moved their gaps by under 1%.", "In the first 63 repeats in Quantum ESPRESSO, with other potentials, PBEsol's 1/ε differed by a median 3%. Soft crystals differed more: KTaO₃'s permittivity was about 330 here and 2,500 there, and BaO's 109 and 75.", "A doped cell is one arrangement, and not an average over them. So the arrangement, and the cell's shape, can decide the sign of a change, and of a trend with the share.", "The learned potential slightly favours polar forms. Of the first 135 cells that were searched again from another seed, two ended lower, by 1 and 4 meV per formula unit. "], "doubts": ["Some of these results are doubtful; see the notes after them."], "static_permittivity_along_a_b_c": {"PBEsol": [42.9, 49.8, 42.9]}, "mean_static_permittivity": {"PBEsol": 45.2}, "principal_static_permittivities": {"PBEsol": [40.0, 45.8, 49.8]}, "optical_permittivity_along_a_b_c": {"PBEsol": [4.87, 4.81, 4.87]}, "along b (the most polarisable axis in PBEsol)": {"static_permittivity's_numerical_range": {"PBEsol": [47.4, 52.5]}, "permittivity_between_fields_of_±1_MV_per_cm": {"PBEsol": 49.4}, "polarisation_gained_in_each_field_uC_per_cm2": {"PBEsol": [4.23, 4.35]}, "energy_stored_in_each_field_J_per_cm3": {"PBEsol": [2.09, 2.16]}}, "its_share_of_the_ions'_permittivity": {"PBEsol": [0.14, 0.15, 0.14]}, "the_cell's_lowest_and_highest_optical_vibration_per_cm": {"PBEsol": [33, 792]}, "gap_eV": {"PBEsol": 2.33, "HSE06": 3.75, "dielectric-dependent hybrid": 4.1}, "dielectric-dependent_hybrid's_share_of_exact_exchange": 0.206, "space_group": {"r²SCAN+rVV10": "Cm, with a polar distortion", "PBEsol": "Cm, with a polar distortion", "LDA": "Cm, with a polar distortion"}, "a_b_c_A": {"PBEsol": [4.161, 4.174, 4.161]}, "angles_deg": {"PBEsol": [90.0, 89.9, 90.0]}, "volume_per_formula_unit_A3": {"PBEsol": 72.27}, "mean_polar_shift_of_Zr_along_a_b_c_A": {"PBEsol": [-0.004, 0.049, -0.004]}, "polarisation_of_the_ions'_shifts_by_formal_charges_uC_per_cm2": {"PBEsol": 5.7}, "mean_angle_at_the_anions_that_join_octahedra_deg": {"PBEsol": 170.6}, "changes": {"from": "perovskite BaZrO₃, stress-free", "1000 over the mean static permittivity": {"PBEsol": 4.1, "methods_agree_on_the_sign": "yes"}, "the permittivity between fields of ±1 MV/cm along the most polarisable axis": {"PBEsol": -6.8, "methods_agree_on_the_sign": "yes"}, "the gap, in eV": {"PBEsol": -0.92, "HSE06": -1.0, "dielectric-dependent hybrid": -0.97, "methods_agree_on_the_sign": "yes"}}, "notes_on_the_results": {"doubts": ["In r²SCAN+rVV10, PBEsol and the LDA the cell is polar, so its permittivity may be a frozen ferroelectric's, and far from that at room temperature.", "In r²SCAN+rVV10 a vibration is so flat that the space group, and the directions of any tilts or polarisation, aren't settled."]}, "run_times": ["a search with the learned potential PET-MAD (39 atoms): 154 s on 16 vCPUs (Intel Xeon).", "PBEsol relaxation in VASP, 4 runs (39 atoms): 266 to 721 s each on 32 vCPUs (AMD EPYC, Intel Xeon).", "PBEsol forces on displaced atoms in VASP, 7 runs (39 atoms): 1,297 to 2,334 s each on 32 vCPUs (AMD EPYC, Intel Xeon).", "r²SCAN+rVV10 relaxation in VASP, 4 runs (39 atoms): 749 to 1,797 s each on 32 vCPUs (AMD EPYC, Intel Xeon).", "PBEsol permittivity and Born charges by perturbation theory in VASP, 2 runs (39 atoms): 1,627 to 2,666 s each on 32 vCPUs (AMD EPYC, Intel Xeon).", "r²SCAN+rVV10 forces on displaced atoms in VASP, 9 runs (39 atoms): 1,165 to 1,760 s each on 32 vCPUs (AMD EPYC, Intel Xeon).", "r²SCAN+rVV10 forces on a crystal that slides across the grid in VASP, 2 runs (39 atoms): 369 to 2,115 s each on 16 vCPUs (AMD EPYC).", "r²SCAN+rVV10 relaxation under constant forces in VASP, 2 runs (39 atoms): 1,518 to 2,049 s each on 32 vCPUs (Intel Xeon).", "r²SCAN+rVV10 levels on a fine mesh in VASP (39 atoms): 1,042 s on 32 vCPUs (Intel Xeon).", "PBEsol relaxation under constant forces in VASP, 2 runs (39 atoms): 275 to 400 s each on 32 vCPUs (AMD EPYC, Intel Xeon).", "PBEsol levels on a fine mesh in VASP, 2 runs (39 atoms): 415 to 593 s each on 32 vCPUs (AMD EPYC, Intel Xeon).", "LDA relaxation in VASP (39 atoms): 501 s on 32 vCPUs (Intel Xeon).", "LDA forces on displaced atoms in VASP, 2 runs (39 atoms): 871 to 1,519 s each on 32 vCPUs (AMD EPYC, Intel Xeon).", "LDA permittivity and Born charges by perturbation theory in VASP (39 atoms): 1,601 s on 32 vCPUs (AMD EPYC).", "LDA relaxation under constant forces in VASP, 2 runs (39 atoms): 253 to 359 s each on 32 vCPUs (AMD EPYC).", "LDA levels on a fine mesh in VASP (39 atoms): 410 s on 32 vCPUs (Intel Xeon).", "HSE06 single point in VASP (39 atoms): 751 s on 32 vCPUs (Intel Xeon).", "dielectric-dependent hybrid single point in VASP (39 atoms): 1,098 s on 32 vCPUs (AMD EPYC)."]}